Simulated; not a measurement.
{"formula": "CoNi14Ga", "space_group": "Amm2", "property": "magnetic ground state among collinear orders", "method": {"name": "r²SCAN", "program": "dft", "known_error": "On metals of V to Ni other than oxides and halides in our tests, it told rightly whether a magnet has a net moment or is an antiferromagnet in 82 of 96, made strong magnets' net moments 14% too large on average, and gave moments to 13 of 22 that have no magnetic order. Its competing phases and elements may have used any of our builds. Put on one zero, their energies agreed within 0.13 meV per atom in nine of ten, but about one magnetic run in fifty ended in another state."}, "notes": ["The moments are spins alone, and a site's is that within a sphere whose radius is about 0.4 of its atom's shortest bond.", "A label such as Ni1 counts that element's sites, in the structure's order.", "Moments that are too large can reverse the polarisation's sign, as they do in iron.", "r²SCAN puts the magnetic metals Cr, Fe and Co too low in energy beside many of their compounds, so one that has been made can seem unstable, most of all where that element is among its competing phases.", "In our tests r²SCAN made most magnetic metals' net moments too large, a few by over half. A weak moment can be several times too large, and even a large one may not be real."], "caution": "Some of these results are doubtful; see the notes after them.", "structure": {"cell": {"a": 8.086, "b": 4.94, "c": 8.555}, "sites": [["Co", "2a", 0, 0, 0], ["Ni", "2b", 0.5, 0, 0.1692], ["Ni", "2b", 0.5, 0, 0.6699], ["Ni", "4c", 0.2501, 0, 0.837], ["Ni", "4c", 0.2518, 0, 0.3362], ["Ni", "4d", 0, 0.249, 0.7515], ["Ni", "4e", 0.5, 0.2501, 0.4188], ["Ni", "8f", 0.2506, 0.2485, 0.0865], ["Ga", "2a", 0, 0, 0.5014]], "relaxed_in": "r²SCAN", "starting_structure": "a calculated one from the Alexandria database"}, "values": {"magnetic_order": "ferromagnetic", "kind_of_order_is_decided_in_this_method": true, "net_moment_μB_per_formula_unit": 10.89, "magnetisation_T": 0.74, "site_moments_μB": {"Co": 1.82, "Ni1": 0.79, "Ni2": 0.73, "Ni3": 0.8, "Ni4": 0.69, "Ni5": 0.6, "Ni6": 0.79, "Ni7": 0.71, "Ga": -0.04}, "spin_polarisation_at_fermi_level_percent": -68, "list_of_orders": [{"order": "parallel spins", "energy_meV_per_magnetic_atom": 0}, {"order": "spins opposed in all of the Co–Ni3 pairs at 2.46 Å, none of the Ni4–Ni6 pairs at 2.46 Å, none of the Ni2–Ni6 pairs at 2.46 Å, none of the Ni1–Ni7 pairs at 2.46 Å and none of the Ni3–Ni7 pairs at 2.47 Å", "energy_meV_per_magnetic_atom": 40}, {"order": "spins opposed in none of the Co–Ni3 pairs at 2.46 Å, half of the Ni4–Ni6 pairs at 2.46 Å, none of the Ni2–Ni6 pairs at 2.46 Å, none of the Ni1–Ni7 pairs at 2.46 Å and 1/4 of the Ni3–Ni7 pairs at 2.47 Å", "energy_meV_per_magnetic_atom": 48}]}, "ground_state": {"method": "r²SCAN", "program": "dft", "energy_above_hull_meV_per_atom": 42}, "notes_on_the_results": {"notes": ["By their coarse meshes of k-points, the list's energies can be several meV off.", "The polarisation is averaged over about 0.1 eV, and is negative since it favours the minority spin.", "This is the lowest state found from 51 collinear starts. The list's distances and energies, per Co or Ni atom, are from rougher runs with fewer k-points, on the structure relaxed from parallel spins. With the two compared states relaxed and with the full k-points, the best other state lies 39 meV per Co or Ni atom higher. The list leaves out further states, from +52 up."]}}